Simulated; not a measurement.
{"formula": "U2SiO8·2H2O", "space_group": "Fddd", "property": "infrared spectrum", "method": {"name": "r²SCAN, from the harmonic vibrations at Γ and the Born charges", "program": "dft", "known_error": "In our tests of r²SCAN on 200 measured infrared and Raman lines of 41 crystals, half of the frequencies were within 1.6% and nine in ten within 7%, soft ones worst, but no intensity was compared with a measurement."}, "notes": ["By symmetry, the optical modes are 11Ag + 12B1g + 14B2g + 14B3g, seen in Raman spectra alone; 11B1u + 13B2u + 13B3u, seen in infrared spectra alone; and 11Au, seen in neither.", "Only a few kinds of bond are examined in naming a mode's motion, so it may also stretch others.", "The lines are at their harmonic, transverse frequencies. Stability away from Γ wasn't calculated. Intensities are areas, averaged over directions and for a mole of the formula as it's written. A relative one has the largest as 100, and is null where symmetry forbids the line. Brackets give the direction of the field that is absorbed. Only the main shares of the kinetic energy are given.", "In our test on UO₂F₂, two programs' U–O stretches differed by 5 to 7%.", "Harmonic stretches of bonds to H lie several per cent above the real ones.", "The values leave out spin–orbit coupling.", "The remaining notes are on the crystal's structure and ground state.", "Where empty 5f levels set the gap, that in r²SCAN can be far narrower than a hybrid functional's, and we haven't tested it against measurement.", "With spin–orbit coupling a gap in r²SCAN is usually too narrow, so it needn't be nearer the real one than the gap without."], "values": {"infrared_active_lines": 37, "strongest_line_cm-1": 3646, "its_intensity_km_per_mol": 3308, "total_intensity_km_per_mol": 15885, "highest_polar_longitudinal_frequency_cm-1": 3680, "lines": [{"frequency_cm-1": 45, "symmetry": "B3g", "relative_intensity": null, "raman_active": true, "kinetic_energy": "U 63%, O 32%"}, {"frequency_cm-1": 57, "symmetry": "B2u (∥ b)", "relative_intensity": 0, "raman_active": false, "kinetic_energy": "U 72%, O 24%"}, {"frequency_cm-1": 60, "symmetry": "B2g", "relative_intensity": null, "raman_active": true, "kinetic_energy": "U 76%, O 19%"}, {"frequency_cm-1": 62, "symmetry": "B3u (∥ a)", "relative_intensity": 0, "raman_active": false, "kinetic_energy": "U 79%, O 20%"}, {"frequency_cm-1": 89, "symmetry": "B1g", "relative_intensity": null, "raman_active": true, "kinetic_energy": "U 80%, O 19%"}, {"frequency_cm-1": 100, "symmetry": "B3g", "relative_intensity": null, "raman_active": true, "kinetic_energy": "O 53%, U 37%"}, {"frequency_cm-1": 102, "symmetry": "Ag", "relative_intensity": null, "raman_active": true, "kinetic_energy": "U 86%"}, {"frequency_cm-1": 104, "symmetry": "B2g", "relative_intensity": null, "raman_active": true, "kinetic_energy": "O 47%, U 43%"}, {"frequency_cm-1": 107, "symmetry": "B3g", "relative_intensity": null, "raman_active": true, "kinetic_energy": "O 69%, U 28%"}, {"frequency_cm-1": 108, "symmetry": "B1u (∥ c)", "relative_intensity": 0, "raman_active": false, "kinetic_energy": "O 100%"}, {"frequency_cm-1": 111, "symmetry": "B2u (∥ b)", "relative_intensity": 2, "raman_active": false, "kinetic_energy": "O 76%, U 16%", "motion": "shifts H₂O groups"}, {"frequency_cm-1": 112, "symmetry": "Au", "relative_intensity": null, "raman_active": false, "kinetic_energy": "U 83%, O 16%"}, {"frequency_cm-1": 113, "symmetry": "B3u (∥ a)", "relative_intensity": 10, "raman_active": false, "kinetic_energy": "O 87%", "motion": "shifts H₂O groups"}, {"frequency_cm-1": 130, "symmetry": "B2g", "relative_intensity": null, "raman_active": true, "kinetic_energy": "O 89%", "motion": "shifts H₂O groups"}, {"frequency_cm-1": 131, "symmetry": "B3g", "relative_intensity": null, "raman_active": true, "kinetic_energy": "O 72%, H 19%", "motion": "shifts H₂O groups"}, {"frequency_cm-1": 137, "symmetry": "B3u (∥ a)", "relative_intensity": 2, "raman_active": false, "kinetic_energy": "O 77%, H 15%", "motion": "shifts H₂O groups"}, {"frequency_cm-1": 146, "symmetry": "B2u (∥ b)", "relative_intensity": 1, "raman_active": false, "kinetic_energy": "O 84%", "motion": "shifts H₂O groups"}, {"frequency_cm-1": 146, "symmetry": "B2g", "relative_intensity": null, "raman_active": true, "kinetic_energy": "O 54%, U 34%"}, {"frequency_cm-1": 159, "symmetry": "B1g", "relative_intensity": null, "raman_active": true, "kinetic_energy": "O 96%"}, {"frequency_cm-1": 165, "symmetry": "B3u (∥ a)", "relative_intensity": 0, "raman_active": false, "kinetic_energy": "O 87%"}, {"frequency_cm-1": 166, "symmetry": "B3g", "relative_intensity": null, "raman_active": true, "kinetic_energy": "O 66%, U 26%"}, {"frequency_cm-1": 168, "symmetry": "Au", "relative_intensity": null, "raman_active": false, "kinetic_energy": "O 97%"}, {"frequency_cm-1": 171, "symmetry": "B2g", "relative_intensity": null, "raman_active": true, "kinetic_energy": "O 86%"}, {"frequency_cm-1": 189, "symmetry": "B2u (∥ b)", "relative_intensity": 2, "raman_active": false, "kinetic_energy": "O 84%"}, {"frequency_cm-1": 198, "symmetry": "B3u (∥ a)", "relative_intensity": 6, "raman_active": false, "kinetic_energy": "O 61%, Si 22%"}, {"frequency_cm-1": 201, "symmetry": "Ag", "relative_intensity": null, "raman_active": true, "kinetic_energy": "O 99%"}, {"frequency_cm-1": 213, "symmetry": "B3g", "relative_intensity": null, "raman_active": true, "kinetic_energy": "O 71%"}, {"frequency_cm-1": 224, "symmetry": "B1g", "relative_intensity": null, "raman_active": true, "kinetic_energy": "O 96%"}, {"frequency_cm-1": 236, "symmetry": "B2u (∥ b)", "relative_intensity": 3, "raman_active": false, "kinetic_energy": "O 94%"}, {"frequency_cm-1": 237, "symmetry": "B1u (∥ c)", "relative_intensity": 3, "raman_active": false, "kinetic_energy": "O 92%"}, {"frequency_cm-1": 242, "symmetry": "B1g", "relative_intensity": null, "raman_active": true, "kinetic_energy": "O 94%"}, {"frequency_cm-1": 243, "symmetry": "B2g", "relative_intensity": null, "raman_active": true, "kinetic_energy": "O 86%"}, {"frequency_cm-1": 247, "symmetry": "B3u (∥ a)", "relative_intensity": 20, "raman_active": false, "kinetic_energy": "O 88%"}, {"frequency_cm-1": 249, "symmetry": "B2u (∥ b)", "relative_intensity": 19, "raman_active": false, "kinetic_energy": "O 68%, Si 16%"}, {"frequency_cm-1": 249, "symmetry": "Au", "relative_intensity": null, "raman_active": false, "kinetic_energy": "O 94%"}, {"frequency_cm-1": 252, "symmetry": "Ag", "relative_intensity": null, "raman_active": true, "kinetic_energy": "O 92%"}, {"frequency_cm-1": 266, "symmetry": "B3g", "relative_intensity": null, "raman_active": true, "kinetic_energy": "O 79%"}, {"frequency_cm-1": 271, "symmetry": "B1u (∥ c)", "relative_intensity": 5, "raman_active": false, "kinetic_energy": "O 88%"}, {"frequency_cm-1": 272, "symmetry": "B2u (∥ b)", "relative_intensity": 3, "raman_active": false, "kinetic_energy": "O 89%"}, {"frequency_cm-1": 275, "symmetry": "B2g", "relative_intensity": null, "raman_active": true, "kinetic_energy": "O 89%"}, {"frequency_cm-1": 279, "symmetry": "B2g", "relative_intensity": null, "raman_active": true, "kinetic_energy": "O 70%, Si 18%"}, {"frequency_cm-1": 287, "symmetry": "B1u (∥ c)", "relative_intensity": 14, "raman_active": false, "kinetic_energy": "O 75%, U 15%"}, {"frequency_cm-1": 290, "symmetry": "B3u (∥ a)", "relative_intensity": 0, "raman_active": false, "kinetic_energy": "O 98%"}, {"frequency_cm-1": 295, "symmetry": "Ag", "relative_intensity": null, "raman_active": true, "kinetic_energy": "O 99%"}, {"frequency_cm-1": 302, "symmetry": "B1g", "relative_intensity": null, "raman_active": true, "kinetic_energy": "O 75%, Si 23%"}, {"frequency_cm-1": 304, "symmetry": "B3g", "relative_intensity": null, "raman_active": true, "kinetic_energy": "O 98%"}, {"frequency_cm-1": 321, "symmetry": "Au", "relative_intensity": null, "raman_active": false, "kinetic_energy": "O 95%"}, {"frequency_cm-1": 357, "symmetry": "Ag", "relative_intensity": null, "raman_active": true, "kinetic_energy": "O 84%", "motion": "shifts H₂O groups"}, {"frequency_cm-1": 368, "symmetry": "B1u (∥ c)", "relative_intensity": 1, "raman_active": false, "kinetic_energy": "O 86%", "motion": "shifts H₂O groups"}, {"frequency_cm-1": 371, "symmetry": "B1g", "relative_intensity": null, "raman_active": true, "kinetic_energy": "O 82%", "motion": "shifts H₂O groups"}, {"frequency_cm-1": 380, "symmetry": "Au", "relative_intensity": null, "raman_active": false, "kinetic_energy": "O 83%", "motion": "shifts H₂O groups"}, {"frequency_cm-1": 395, "symmetry": "B2u (∥ b)", "relative_intensity": 34, "raman_active": false, "kinetic_energy": "H 64%, O 26%", "motion": "turns H₂O groups"}, {"frequency_cm-1": 402, "symmetry": "B3u (∥ a)", "relative_intensity": 27, "raman_active": false, "kinetic_energy": "H 67%, O 25%", "motion": "turns H₂O groups"}, {"frequency_cm-1": 435, "symmetry": "B2g", "relative_intensity": null, "raman_active": true, "kinetic_energy": "H 49%, O 35%, Si 16%"}, {"frequency_cm-1": 443, "symmetry": "B3g", "relative_intensity": null, "raman_active": true, "kinetic_energy": "H 53%, O 32%"}, {"frequency_cm-1": 446, "symmetry": "Ag", "relative_intensity": null, "raman_active": true, "kinetic_energy": "O 100%"}, {"frequency_cm-1": 466, "symmetry": "B3u (∥ a)", "relative_intensity": 6, "raman_active": false, "kinetic_energy": "O 61%, Si 22%, H 17%"}, {"frequency_cm-1": 483, "symmetry": "B2u (∥ b)", "relative_intensity": 0, "raman_active": false, "kinetic_energy": "O 62%, Si 19%, H 19%"}, {"frequency_cm-1": 488, "symmetry": "B3g", "relative_intensity": null, "raman_active": true, "kinetic_energy": "O 48%, H 33%, Si 18%"}, {"frequency_cm-1": 501, "symmetry": "Au", "relative_intensity": null, "raman_active": false, "kinetic_energy": "O 93%"}, {"frequency_cm-1": 503, "symmetry": "B2g", "relative_intensity": null, "raman_active": true, "kinetic_energy": "O 44%, H 41%"}, {"frequency_cm-1": 544, "symmetry": "B3g", "relative_intensity": null, "raman_active": true, "kinetic_energy": "H 78%, O 21%", "motion": "turns H₂O groups"}, {"frequency_cm-1": 553, "symmetry": "B2g", "relative_intensity": null, "raman_active": true, "kinetic_energy": "H 72%, O 27%", "motion": "turns H₂O groups"}, {"frequency_cm-1": 562, "symmetry": "B1u (∥ c)", "relative_intensity": 0, "raman_active": false, "kinetic_energy": "H 88%", "motion": "turns H₂O groups"}, {"frequency_cm-1": 564, "symmetry": "B3u (∥ a)", "relative_intensity": 5, "raman_active": false, "kinetic_energy": "H 80%, O 19%", "motion": "turns H₂O groups"}, {"frequency_cm-1": 566, "symmetry": "B2u (∥ b)", "relative_intensity": 2, "raman_active": false, "kinetic_energy": "H 79%, O 21%", "motion": "turns H₂O groups"}, {"frequency_cm-1": 572, "symmetry": "B1g", "relative_intensity": null, "raman_active": true, "kinetic_energy": "O 61%, Si 26%"}, {"frequency_cm-1": 580, "symmetry": "Au", "relative_intensity": null, "raman_active": false, "kinetic_energy": "H 90%", "motion": "turns H₂O groups"}, {"frequency_cm-1": 586, "symmetry": "B1g", "relative_intensity": null, "raman_active": true, "kinetic_energy": "H 86%", "motion": "turns H₂O groups"}, {"frequency_cm-1": 593, "symmetry": "Ag", "relative_intensity": null, "raman_active": true, "kinetic_energy": "H 98%", "motion": "turns H₂O groups"}, {"frequency_cm-1": 594, "symmetry": "B1u (∥ c)", "relative_intensity": 12, "raman_active": false, "kinetic_energy": "O 60%, Si 30%"}, {"frequency_cm-1": 796, "symmetry": "Au", "relative_intensity": null, "raman_active": false, "kinetic_energy": "O 99%"}, {"frequency_cm-1": 800, "symmetry": "B1u (∥ c)", "relative_intensity": 3, "raman_active": false, "kinetic_energy": "O 94%"}, {"frequency_cm-1": 813, "symmetry": "B3u (∥ a)", "relative_intensity": 25, "raman_active": false, "kinetic_energy": "O 62%, Si 37%", "motion": "stretches Si–O"}, {"frequency_cm-1": 819, "symmetry": "B1g", "relative_intensity": null, "raman_active": true, "kinetic_energy": "O 96%"}, {"frequency_cm-1": 828, "symmetry": "Ag", "relative_intensity": null, "raman_active": true, "kinetic_energy": "O 99%"}, {"frequency_cm-1": 839, "symmetry": "B3g", "relative_intensity": null, "raman_active": true, "kinetic_energy": "O 65%, Si 35%", "motion": "stretches Si–O"}, {"frequency_cm-1": 850, "symmetry": "B2u (∥ b)", "relative_intensity": 50, "raman_active": false, "kinetic_energy": "O 59%, Si 41%", "motion": "stretches Si–O"}, {"frequency_cm-1": 875, "symmetry": "B2g", "relative_intensity": null, "raman_active": true, "kinetic_energy": "O 61%, Si 39%", "motion": "stretches Si–O"}, {"frequency_cm-1": 877, "symmetry": "B3g", "relative_intensity": null, "raman_active": true, "kinetic_energy": "O 86%"}, {"frequency_cm-1": 882, "symmetry": "B3u (∥ a)", "relative_intensity": 35, "raman_active": false, "kinetic_energy": "O 84%"}, {"frequency_cm-1": 898, "symmetry": "Ag", "relative_intensity": null, "raman_active": true, "kinetic_energy": "O 100%", "motion": "stretches Si–O"}, {"frequency_cm-1": 900, "symmetry": "Au", "relative_intensity": null, "raman_active": false, "kinetic_energy": "O 100%", "motion": "stretches Si–O"}, {"frequency_cm-1": 901, "symmetry": "B2g", "relative_intensity": null, "raman_active": true, "kinetic_energy": "O 83%"}, {"frequency_cm-1": 905, "symmetry": "B2u (∥ b)", "relative_intensity": 7, "raman_active": false, "kinetic_energy": "O 81%"}, {"frequency_cm-1": 943, "symmetry": "B1u (∥ c)", "relative_intensity": 39, "raman_active": false, "kinetic_energy": "O 62%, Si 38%", "motion": "stretches Si–O"}, {"frequency_cm-1": 1024, "symmetry": "B1g", "relative_intensity": null, "raman_active": true, "kinetic_energy": "O 60%, Si 40%", "motion": "stretches Si–O"}, {"frequency_cm-1": 1528, "symmetry": "B1g", "relative_intensity": null, "raman_active": true, "kinetic_energy": "H 92%", "motion": "bends H₂O groups"}, {"frequency_cm-1": 1530, "symmetry": "Ag", "relative_intensity": null, "raman_active": true, "kinetic_energy": "H 92%", "motion": "bends H₂O groups"}, {"frequency_cm-1": 1552, "symmetry": "B1u (∥ c)", "relative_intensity": 2, "raman_active": false, "kinetic_energy": "H 92%", "motion": "bends H₂O groups"}, {"frequency_cm-1": 1560, "symmetry": "Au", "relative_intensity": null, "raman_active": false, "kinetic_energy": "H 91%", "motion": "bends H₂O groups"}, {"frequency_cm-1": 3568, "symmetry": "Au", "relative_intensity": null, "raman_active": false, "kinetic_energy": "H 97%", "motion": "stretches O–H symmetrically"}, {"frequency_cm-1": 3568, "symmetry": "Ag", "relative_intensity": null, "raman_active": true, "kinetic_energy": "H 96%", "motion": "stretches O–H symmetrically"}, {"frequency_cm-1": 3577, "symmetry": "B1u (∥ c)", "relative_intensity": 35, "raman_active": false, "kinetic_energy": "H 97%", "motion": "stretches O–H symmetrically"}, {"frequency_cm-1": 3584, "symmetry": "B1g", "relative_intensity": null, "raman_active": true, "kinetic_energy": "H 96%", "motion": "stretches O–H symmetrically"}, {"frequency_cm-1": 3645, "symmetry": "B2u (∥ b)", "relative_intensity": 3, "raman_active": false, "kinetic_energy": "H 92%", "motion": "stretches O–H antisymmetrically"}, {"frequency_cm-1": 3646, "symmetry": "B3u (∥ a)", "relative_intensity": 100, "raman_active": false, "kinetic_energy": "H 92%", "motion": "stretches O–H antisymmetrically"}, {"frequency_cm-1": 3654, "symmetry": "B3g", "relative_intensity": null, "raman_active": true, "kinetic_energy": "H 92%", "motion": "stretches O–H antisymmetrically"}, {"frequency_cm-1": 3654, "symmetry": "B2g", "relative_intensity": null, "raman_active": true, "kinetic_energy": "H 92%", "motion": "stretches O–H antisymmetrically"}]}, "structure": {"origin_choice": 2, "cell": {"a": 8.092, "b": 11.398, "c": 18.774}, "sites": [["U", "16g", 0.125, 0.125, 0.2938], ["H", "32h", 0.0365, 0.0935, 0.4505], ["Si", "8a", 0.125, 0.125, 0.125], ["O", "16g", 0.125, 0.125, 0.4212], ["O", "32h", 0.023, 0.0443, 0.0682], ["O", "32h", 0.0629, 0.2915, 0.5447]], "relaxed_in": "r²SCAN", "starting_structure": "a measured one from the Crystallography Open Database"}, "ground_state": {"method": "r²SCAN", "program": "dft", "energy_above_hull_meV_per_atom": 4, "magnetic_order": "none"}, "notes_on_the_results": {"notes": ["The Born charges, as means over directions and each element's atoms, are 5.19 for U, 0.63 for H, 3.72 for Si and −1.66 for O. A line's dipole needn't follow from the mean Born charges, since their principal values run from 4.39 to 6.50 for U, from 0.23 to 1.16 for H, from 2.71 to 4.84 for Si and from −3.71 to −0.59 for O."]}, "run_times": {"this_property": ["r²SCAN DFPT Γ-point phonons, permittivity and Born charges with their ground state (34 atoms, 45 k-points, 96-point k-mesh for the field's response in a reduced basis): 51 min on 16 vCPUs (Intel Xeon)."]}}